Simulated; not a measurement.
{"formula": "CsKSiSe2S", "space_group": "C2/m", "property": "orbital make-up of the electronic states", "method": {"name": "r²SCAN+rVV10, with Löwdin's projections of the states", "program": "our DFT code", "known_error": "In our tests on 61 crystals, our DFT code and VASP agreed within 0.05 eV on a centre and 1 point on a share nine times in ten, but another choice of orbitals often changes a share by 10 to 60% of itself, and typically moves a centre by 0.1 eV, or by 0.3 for an early metal's d and 0.7 for a metal's p."}, "notes": ["Our DFT code projects the states on free atoms' orbitals, made orthogonal by Löwdin's method, and our own script averages over energy, so counts and shares are approximate.", "A shell's centre is the mean energy of the middle 80% of its filled states, over all its element's atoms, and its marks are the means around their 10% and 90% points. Its count includes its share of the bonds, so a formally empty shell has one too.", "Energies are from the valence-band top, and states are counted down to −17 eV. A shell may have gaps between its marks, so its centre is a mean and needn't be a level. Weight in a distant band can pull a mark far out, and the centre too.", "The shares of the highest filled and the lowest empty state are means over any states that are degenerate with them. Those within 0.3 eV can differ, since a flatter band nearby can outweigh that state.", "The empty d shell of Cs isn't projected on, so the other atoms' shares take in part of that weight.", "These states are calculated without spin–orbit coupling, which would split Cs 5p and Se 4p.", "The remaining notes are on the crystal's structure and ground state.", "The gap in r²SCAN+rVV10 is typically 20 to 30% too narrow, by our tests."], "caution": "Some of these results are doubtful; see the notes after them.", "values": {"filled_shells": {"Cs 5p": {"electrons_per_atom": 6.0, "centre_eV": -7.68, "lower_mark_eV": -7.8, "upper_mark_eV": -7.4}, "K 3p": {"electrons_per_atom": 6.0, "centre_eV": -13.16, "lower_mark_eV": -13.3, "upper_mark_eV": -12.9}, "Si 3p": {"electrons_per_atom": 2.2, "centre_eV": null, "lower_mark_eV": null, "upper_mark_eV": -2.4}, "Se 4p": {"electrons_per_atom": 4.9, "centre_eV": -1.15, "lower_mark_eV": -4.0, "upper_mark_eV": -0.2}, "S 3p": {"electrons_per_atom": 4.7, "centre_eV": -2.88, "lower_mark_eV": -6.2, "upper_mark_eV": -0.8}}, "shares_within_0.3_eV_of_the_valence_band_top_percent": {"Se 4p": 86, "S 3p": 11, "the rest": 3}, "shares_within_0.3_eV_of_the_conduction_band_bottom_percent": {"S 3p": 20, "Si 3p": 14, "Se 4p": 11, "the rest": 56}, "shares_of_the_highest_filled_state_percent": {"Se 4p": 83, "S 3p": 14, "the rest": 3}, "shares_of_the_lowest_empty_state_percent": {"S 3p": 20, "Si 3p": 14, "Se 4p": 7, "the rest": 60}}, "structure": {"cell": {"a": 13.855, "b": 7.023, "c": 10.105, "beta": 128.55}, "sites": [["Cs", "4i", 0.2089, 0, 0.8228], ["K", "4i", 0.4184, 0, 0.6426], ["Si", "4i", 0.1168, 0, 0.18], ["Se", "4i", 0.1153, 0, 0.3977], ["Se", "4i", 0.3032, 0, 0.2476], ["S", "4g", 0, 0.2306, 0]], "relaxed_in": "r²SCAN+rVV10", "starting_structure": "a calculated one from the Open Quantum Materials Database"}, "ground_state": {"method": "r²SCAN+rVV10", "program": "our DFT code", "energy_above_hull_meV_per_atom": 5, "magnetic_order": "none"}, "notes_on_the_results": {"notes": ["Part of Si 3p lies far down, among the s bands, which pull its lower mark down to −12.7 eV, and can pull its centre too, which comes out at −5.99 eV, so neither is given as a value.", "The highest energy at which Cs 5p holds most of the states is −7.47 eV, and the next band begins 0.50 eV above that. The highest energy at which K 3p holds most of the states is −13.07 eV, and the next band begins 0.30 eV above that.", "The rest of the states lies in shells that aren't named, such as most elements' outer s, or in no orbital, as between the atoms. At the conduction-band bottom it is so large that the named shells are a poor description. Most metals' empty p shells aren't projected on, so their neighbours' counts and shares take in part of that weight.", "The remaining notes are on the crystal's structure and ground state.", "The crystal's relaxation began in space group P-1 with 12 atoms in the primitive cell, and ended within 0.03 Å of the higher symmetry of space group C2/m."]}, "run_times": {"this_property": ["Our DFT code, r²SCAN+rVV10 single point with density of states (12 atoms, 80 k-points, 560-point k-mesh for the density of states): 97 s on 16 vCPUs (Intel Xeon)."]}}